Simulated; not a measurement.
{"formula": "La2AuIn7", "space_group": "P4mm", "property": "Mössbauer parameters", "of": {"nucleus": "197Au"}, "method": {"name": "r²SCAN", "program": "dft", "known_error": "Those of linear gold(I) were 11 to 38% too small, and those of square-planar gold(III) up to 1.9 mm/s off, most of all where the measured one is near zero."}, "notes": ["Spin–orbit coupling is left out, which can move the gradients at and beside Au and In. In our tests it moved some heavy elements' by next to nothing, and Bi's in Bi₂Se₃ by over half.", "The line was fitted to shifts from −1.47 to +2.45 mm/s, so one outside that range may be further off."], "structure": {"cell": {"a": 4.737, "c": 11.881}, "sites": [["La", "1a", 0, 0, 0], ["La", "1b", 0.5, 0.5, 0.49], ["Au", "1a", 0, 0, 0.374], ["In", "1a", 0, 0, 0.5945], ["In", "1b", 0.5, 0.5, 0.109], ["In", "1b", 0.5, 0.5, 0.8804], ["In", "2c", 0.5, 0, 0.2547], ["In", "2c", 0.5, 0, 0.7394]], "relaxed_in": "r²SCAN", "starting_structure": "a guess, made by putting other elements into another crystal's structure, and relaxing or resizing it with learned potentials"}, "values": {"sites": {"Au": {"isomer_shift_mm_per_s": null, "quadrupole_splitting_mm_per_s": -0.03, "Vzz_1e21_V_per_m2": -0.27, "asymmetry": 0, "Vzz_axis": "along c (towards a neighbouring In)"}}}, "ground_state": {"method": "r²SCAN", "program": "dft", "energy_above_hull_meV_per_atom": 63, "magnetic_order": "none"}, "notes_on_the_results": {"notes": ["The parameters are for atoms at rest. Velocities are for the γ ray of 77.3 keV. The splitting has the sign of eQVzz, for the ground level's tabulated quadrupole moment Q of +547 mb (Stone, IAEA, INDC(NDS)-0833, 2021).", "At Au the isomer shift comes out as +2.93 mm/s.", "By Löwdin's projections in the DFT code, Au's d orbitals hold 9.61 electrons, and dxy + dx²−y² − (dxz + dyz)/2 − dz² is −0.01, with z along the axis of Vzz. These counts move charge from anions to cations, so they compare only between sites with like neighbours, and to about 0.03 electron. A positive imbalance makes Vzz more positive, but uneven p orbitals, which aren't counted, often outweigh it.", "The isomer shift is against a source in Pt, from the density at the nucleus by a straight line that is fitted to the measured shifts of 12 sites. It misses those by nearly a fifth of their range, so the shift isn't given as a value."]}, "run_times": {"this_property": ["r²SCAN single point with electric field gradients (10 atoms, 1,440 k-points): 2.9 min on 4 vCPUs (Intel Xeon).", "r²SCAN single point with electric field gradients on a coarser k-mesh as a check (10 atoms, 726 k-points): 96 s on 4 vCPUs (Intel Xeon).", "r²SCAN single point (10 atoms, 384 k-points): 53 s on 4 vCPUs (AMD EPYC).", "Together these used 22 vCPU-minutes."]}}